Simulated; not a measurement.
{"formula": "Y2CoCdC", "space_group": "P4/mmm", "property": "orbital make-up of the electronic states", "method": {"name": "r²SCAN, with Löwdin's projections of the states", "program": "our DFT code", "known_error": "In our tests on 61 crystals, our DFT code and VASP agreed within 0.05 eV on a centre and 1 point on a share nine times in ten, but another choice of orbitals often changes a share by 10 to 60% of itself, and typically moves a centre by 0.1 eV, or by 0.3 for an early metal's d and 0.7 for a metal's p."}, "notes": ["Our DFT code projects the states on free atoms' orbitals, made orthogonal by Löwdin's method, and our own script averages over energy, so counts and shares are approximate.", "A shell's centre is the mean energy of the middle 80% of its filled states, over all its element's atoms, and its marks are the means around their 10% and 90% points. Its count includes its share of the bonds, so a formally empty shell has one too.", "In our tests against measurement (in arXiv:1505.05245 and arXiv:2007.11150), r²SCAN put the d states of Zn and Cd 1.6 to 3.2 eV too high.", "Energies are from the Fermi level, and states are counted down to −12 eV, or −17 for Y 4d, Cd 4d and C 2p. A shell may have gaps between its marks, so its centre is a mean and needn't be a level. Weight in a distant band can pull a mark far out, and the centre too.", "Densities of states are of both spins, and are converged to about 5%, except beside narrow peaks and in dips. Those at the Fermi level are averaged over about 0.1 eV, so beside a steep edge they take in its tail.", "The rest of the states lies in shells that aren't named, such as most elements' outer s, or in no orbital, as between the atoms. Most metals' empty p shells aren't projected on, so their neighbours' counts and shares take in part of that weight.", "The d shell of Y is wide enough to take in part of the neighbours' states, so its weight in the filled states and at the Fermi level can be too high.", "The remaining notes are on the crystal's structure and ground state.", "r²SCAN puts the magnetic metals Cr, Fe and Co too low in energy beside many of their compounds, so one that has been made can seem unstable, most of all where that element is among its competing phases.", "r²SCAN can give a metal moments that are too large, or that the real one lacks, and can choose the wrong order."], "values": {"filled_shells": {"Y 4d": {"electrons_per_atom": 2.3, "centre_eV": -2.24, "lower_mark_eV": -6.6, "upper_mark_eV": -0.4}, "Co 3d": {"electrons_per_atom": 7.6, "centre_eV": -2.64, "lower_mark_eV": -4.7, "upper_mark_eV": -1.1}, "Cd 4d": {"electrons_per_atom": 9.9, "centre_eV": -9.26, "lower_mark_eV": -9.4, "upper_mark_eV": -9.1}, "C 2p": {"electrons_per_atom": 3.4, "centre_eV": -3.44, "lower_mark_eV": -5.4, "upper_mark_eV": -1.6}}, "states_at_the_fermi_level_per_eV_per_atom": 0.47, "mean_states_per_eV_per_atom_in_ranges_from_the_fermi_level": {"−1.5 to 0 eV": 0.52, "−0.3 to 0 eV": 0.49, "0 to 0.3 eV": 0.46, "0 to 1.5 eV": 0.69}, "shares_at_the_fermi_level_percent": {"Y 4d": 50, "Co 3d": 21, "C 2p": 7, "Cd 4d": 1, "the rest": 21}, "states_at_the_fermi_level_per_eV_per_atom_of_its_element": {"Y 4d": 0.59, "Co 3d": 0.49, "Cd 4d": 0.013, "C 2p": 0.17}}, "structure": {"cell": {"a": 5.078, "c": 3.683}, "sites": [["Y", "2e", 0, 0.5, 0.5], ["Co", "1a", 0, 0, 0], ["Cd", "1c", 0.5, 0.5, 0], ["C", "1b", 0, 0, 0.5]], "relaxed_in": "r²SCAN", "starting_structure": "a calculated one from the Open Quantum Materials Database"}, "ground_state": {"method": "r²SCAN", "program": "our DFT code", "energy_above_hull_meV_per_atom": 27, "magnetic_order": "antiferromagnetic"}, "notes_on_the_results": {"notes": ["Within 1.5 eV of the Fermi level the density of states, per eV and atom and averaged over about 0.1 eV, is highest (1.08) at +0.70 eV. It stays above half of that from +0.28 to +1.13 eV. Within 1.5 eV of the Fermi level it is lowest (0.40) at −0.35 eV."]}, "run_times": {"this_property": ["Our DFT code, r²SCAN single point with density of states (10 atoms, 245 k-points, 1,521-point k-mesh for the density of states, spin-polarised): 31 s on 16 vCPUs (Intel Xeon)."]}}